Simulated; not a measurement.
{"formula": "IrAgZn2", "space_group": "Fm-3m", "property": "Bader charges", "method": {"name": "r²SCAN, with Bader's analysis of the density", "program": "our DFT code", "known_error": "In our tests on over 100 crystals, our DFT code's and VASP's mean charges of an element differed by 0.01 e in the median, and by about 0.3 e at most, in perchlorates, where our DFT code's match a calculation with all the electrons."}, "notes": ["A Bader charge is not an oxidation state: in a salt it's usually smaller, and in an alloy it also counts how the atoms share the space.", "Our own script averages the atoms' charges, and gives any maximum of the density on a bond between two like atoms of a non-metal or metalloid to those atoms.", "Electrons between the atoms, as in an electride, count as an atom's unless the density has a maximum there.", "The values leave out spin–orbit coupling."], "values": {"mean_charges_e": {"Ir": -0.96, "Ag": -0.06, "Zn": 0.51}, "mean_basin_volumes_Å3": {"Ir": 20.1, "Ag": 15.4, "Zn": 10.9}}, "structure": {"cell": {"a": 6.122}, "sites": [["Ir", "4a", 0, 0, 0], ["Ag", "4b", 0.5, 0.5, 0.5], ["Zn", "8c", 0.25, 0.25, 0.25]], "relaxed_in": "r²SCAN", "starting_structure": "a calculated one from the Alexandria database"}, "ground_state": {"method": "r²SCAN", "program": "our DFT code", "energy_above_hull_meV_per_atom": 93, "magnetic_order": "none"}, "run_times": {"this_property": ["Our DFT code, r²SCAN single point with Bader charges (4 atoms, 15×15×15 k-mesh): 11 s on 4 vCPUs (Intel Xeon)."]}}